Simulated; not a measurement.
{"formula": "K3TbBi2Te6", "space_group": "C2/m", "property": "refractive index and optical absorption", "method": {"name": "r²SCAN+rVV10 by independent particles, moved to HSE06's gap, without excitons, local fields, phonons or spin–orbit coupling", "program": "Our DFT code (and our DFT code for the ground state's spin–orbit coupling)", "known_error": "We have no test with 4f electrons held in the core, and in our tests on 54 other crystals with direct gaps over 1.2 eV, it missed the refractive index measured below the gap by 3% on average."}, "notes": ["If p, d or f levels of Bi and Te form a band edge, spin–orbit coupling mixes them, which can brighten a weak or forbidden transition, though not one that parity forbids. The 4f electrons of Tb are held in the core, so every transition from or to them is missing, and the real crystal can absorb light below these onsets.", "The onsets share the error of HSE06's gap. In our tests on 56 compounds of Tl, Pb or Bi, HSE06 without spin–orbit coupling missed the measured gap by 0.5 eV on average, and was usually too wide.", "Coordinates of k are in the reciprocal axes of the conventional cell.", "The remaining notes are on the crystal's structure and ground state.", "Tb is calculated as trivalent, with its 4f electrons held in the core, so their moment and levels are left out. Its PAW file is pslibrary's, regenerated with an added f projector that was set by agreement with VASP.", "Without spin–orbit coupling, the gap in r²SCAN+rVV10 of a compound of Pb, Bi or Po can be far wider than the real one, as it is in PbTe and Bi₂Te₃.", "With spin–orbit coupling a gap in r²SCAN+rVV10 is usually too narrow, so it needn't be nearer the real one than the gap without."], "structure": {"cell": {"a": 7.836, "b": 13.571, "c": 8.532, "beta": 107.82}, "sites": [["K", "2a", 0, 0, 0], ["K", "4g", 0, 0.331, 0], ["Tb", "2d", 0, 0.5, 0.5], ["Bi", "4h", 0, 0.1663, 0.5], ["Te", "4i", 0.2417, 0, 0.7144], ["Te", "8j", 0.2359, 0.3351, 0.7133]], "relaxed_in": "r²SCAN+rVV10", "starting_structure": "a calculated one from the Alexandria database"}, "values": {"refractive_index_at_long_wavelengths": 3.01, "electronic_permittivity": 9.09, "refractive_index_at_589_nm": 3.72, "refractive_index_at_589_nm_by_polarisation": {"perpendicular to the ab plane": 3.17, "along a": 3.99, "along b": 3.99}, "birefringence_at_long_wavelengths": 0.352, "birefringence_at_589_nm": 0.819, "abbe_number": null, "onset_of_direct_absorption_at_1_per_μm_eV": 2.48, "onset_above_band_gap_eV": 0.18, "onset_of_direct_absorption_at_10_per_μm_eV": 2.54, "direct_absorption_at_589_nm_per_μm": 0, "efficiency_of_an_ideal_solar_cell_0.5_μm_thick_by_direct_absorption_percent": 11.7}, "ground_state": {"method": "r²SCAN+rVV10", "program": "Our DFT code, and our DFT code for spin–orbit coupling", "energy_above_hull_meV_per_atom": 4, "magnetic_order_without_4f_moments": "none"}, "notes_on_the_results": {"notes": ["Every transition is moved up by 0.23 eV, which makes the least direct gap 2.48 eV, as in HSE06. The band gap in HSE06 is 2.30 eV, and without phonons nothing is absorbed between the two.", "The transition across r²SCAN+rVV10's least direct gap, at the zone-boundary point k = (0, 0, 0.5), is forbidden or nearly so: its Kane energy 2|p|²/m is under 0.01 eV. The first transition at that point whose mean Kane energy is 1 eV or more lies 0.27 eV higher. But absorption is strong just above that gap, so the transition across the least direct gap doesn't describe the edge.", "The polarisations' onsets lie close together: their spread, from where one reaches 1 per μm to where all do, is 0.07 eV.", "Up to 9 eV, the mean ε₂, smoothed by 0.1 eV, has peaks of 17 at 3.4 eV and 6.7 at 5.7 eV.", "The mean index rises by 1.9515 from 656 to 486 nm, for an Abbe number of 1.4, which doesn't count, since the crystal absorbs at or near those wavelengths.", "The mean indices, the absorption, its onsets and the efficiency are from n and k averaged over the three principal polarisations, whose permittivities are the eigenvalues of the complex tensor. The electronic permittivity is the mean of those eigenvalues in the static limit, and so needn't be the mean index squared.", "Sunlight (AM1.5G) offers 9.0 mA/cm² above the band gap of 2.30 eV, of which a film 500 nm thick on a mirror, with no reflection at its front, absorbs 6.4 by direct transitions. With only the radiative loss of a perfect absorber with that gap, a film's efficiency would be 11.7%.", "Spin–orbit coupling, which is left out, narrows the least direct gap by an estimated 0.77 eV, and may move the onsets by as much. The absorption at 589 nm could then be much stronger. A solar cell's efficiency could be far from this one. That estimate is from r²SCAN's gaps with and without the coupling, in our DFT code.", "The remaining notes are on the crystal's structure and ground state.", "The earlier builds can't add it with PAW files that hold 4f electrons in the core. The two runs' gaps are 1.29 eV with the coupling and 2.06 eV without it, and the gap that is given adds that change to the ground state's own."]}, "run_times": {"this_property": ["Our DFT code, HSE06 single point with band energies (12 atoms, 3×3×3 k-mesh, bands at 8 k-points): 2.1 min on 16 vCPUs (AMD EPYC).", "Our DFT code, r²SCAN+rVV10 single point with independent-particle optics (12 atoms, 36 k-points, 161 bands, k·p interpolation between the k-points): 3.1 min on 4 vCPUs (Intel Xeon).", "Our DFT code, r²SCAN+rVV10 single point with independent-particle optics (12 atoms, 36 k-points, 1 k-point for the optics, 30 empty bands): 70 s on 4 vCPUs (Intel Xeon).", "Together these used 51 vCPU-minutes."]}}